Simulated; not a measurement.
{"formula": "RbTiO(AsO4)", "space_group": "Pna2_1", "property": "the electronic and static permittivities, Born charges and optical vibrations at Γ", "method": {"name": "the dielectric response, starting from the crystal as relaxed in RPBE", "program": "our DFT code", "run_in": "RPBE", "as_run": ["Our DFT code calculated the response to a field and the vibrations at Γ by perturbation theory in RPBE, for the relaxed crystal. The k-mesh may be coarse for the vibrations. It wasn't refined further, since a small error in their forces would change the static permittivity by under 4%."], "by_quantity": ["birefringence: RPBE, of the electrons alone, at long wavelengths; in size", "refractive index: RPBE, of the electrons alone, at long wavelengths"], "in_general": "Perturbation theory gives the electronic permittivity and, except in most magnets, the Born charges. Where it can't take the ground state's functional, another stands in. Harmonic vibrations give the ions' part. Against measurements, r²SCAN's electronic permittivity was typically 5% off (HSE06's 2%), at worst 31% high or 66% low, and the top frequency 3%. Across 120 crystals, r²SCAN's static permittivity was typically 4% off below 20, and 21% above. Our DFT code gives the electrons' response and force constants. A repeat uses VASP. Our own scripts take slopes where runs give only forces or Berry phases, impose symmetry and sum rules, find the modes, and apply Gonze and Lee's formulas."}, "notes": ["Our DFT code calculated the response to a field and the vibrations at Γ by perturbation theory in RPBE, for the relaxed crystal. The k-mesh may be coarse for the vibrations. It wasn't refined further, since a small error in their forces would change the static permittivity by under 4%."], "structure": {"cell": {"a": 13.651, "b": 6.874, "c": 11.039}, "sites": [["Rb", "4a", 0.109, 0.1963, 0], ["Rb", "4a", 0.1162, 0.7831, 0.2494], ["Ti", "4a", 0.1292, 0.5045, 0.5783], ["Ti", "4a", 0.2494, 0.7691, 0.828], ["As", "4a", -0.001, 0.3323, 0.3194], ["As", "4a", 0.1796, 0.0057, 0.5673], ["O", "4a", 0.0144, 0.5358, 0.6865], ["O", "4a", 0.0135, 0.4922, 0.4344], ["O", "4a", 0.102, 0.8159, 0.842], ["O", "4a", 0.1026, 0.1928, 0.2948], ["O", "4a", 0.109, 0.2048, 0.6005], ["O", "4a", 0.1114, 0.8043, 0.5306], ["O", "4a", 0.2187, 0.5576, 0.6855], ["O", "4a", 0.2174, 0.4458, 0.4382], ["O", "4a", 0.2447, 0.5465, 0.9432], ["O", "4a", 0.2432, 0.4592, 0.1873]], "relaxed_in": "RPBE", "starting_structure": "a measured one from the Crystallography Open Database"}, "values": {"electronic_permittivity": 3.66, "static_permittivity": 18.8, "refractive_index": 1.913, "birefringence": 0.071, "lowest_optical_vibration_at_Γ_in_cm⁻¹": 39, "highest_vibration_at_Γ_without_the_longitudinal_shift_in_cm⁻¹": 878, "highest_vibration_at_Γ_with_the_longitudinal_shift_in_cm⁻¹": 880}, "notes_on_the_results": {"notes": ["Electronic permittivity ε∞, with the ions held: 3.57 along a, 3.57 along b and 3.84 along c, with a mean of 3.66. Well below the gap and above the vibrations, the mean gives a refractive index of 1.913, and the birefringence is 0.071.", "Born charges in e, as means over directions, with their range over an element's sites: Rb +1.29 to +1.30, Ti +5.34 to +5.60, As +3.88 to +3.95, O −2.54 to −1.95.", "Static permittivity, with the ions free and the cell held: 17.6 along a, 17.9 along b and 20.9 along c, with a mean of 18.8. Of the 15.1 that the ions add to the mean, 1.40 comes from the vibration at 212 cm⁻¹ (kinetic energy 66% O, 23% Ti and 11% As). The lowest vibration that adds 0.1 or more is at 39 cm⁻¹ (48% Rb, 27% O, 13% Ti and 12% As), and adds 0.36. The polar vibrations' mean frequency, weighted by what each adds and taken over inverse squares, is 114 cm⁻¹.", "Optical vibrations at Γ, without the longitudinal shift, run from 39 to 878 cm⁻¹, and number 189. The lowest one's kinetic energy is 48% Rb, 27% O, 13% Ti and 12% As, and the highest one's 84% O. With the field that a long polar wave brings, the highest frequency in any direction is 880 cm⁻¹."]}, "run_times": {"this_calculation": ["Our DFT code, RPBE DFPT Γ-point phonons, permittivity and Born charges with their ground state (64 atoms, 8 k-points, further k-points of its own for the field's response): 11 min on 16 vCPUs (Intel Xeon)."]}}